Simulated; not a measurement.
{"formula": "Sr3As2", "space_group": "I-42d", "property": "spin–orbit splittings at the band edges", "method": {"name": "r²SCAN with spin–orbit coupling", "program": "dft", "known_error": "In our tests on 11 semiconductors with no atom heavier than tellurium, r²SCAN's split-off energies were typically 5% under the measured ones (in Carrier and Wei, arXiv:cond-mat/0403409), while its gaps are usually too narrow, and its spin splittings have had only one test against measurement (Sakano et al., arXiv:1205.3005)."}, "notes": ["The bands, and so the gap, were made self-consistent with spin–orbit coupling, with no atom moved."], "caution": "Some of these results are doubtful; see the notes after them.", "structure": {"cell": {"a": 9.496, "c": 28.368}, "sites": [["Sr", "16e", 0.0625, 0.1878, 0.0652], ["Sr", "16e", 0.0692, 0.1907, 0.3905], ["Sr", "16e", 0.0818, 0.1618, 0.7315], ["As", "8c", 0, 0, 0.1634], ["As", "8d", 0.3791, 0.25, 0.125], ["As", "16e", 0.1469, 0.2398, 0.2876]], "relaxed_in": "r²SCAN+rVV10", "starting_structure": "a guess, made by putting other elements into another crystal's structure, and relaxing or resizing it with learned potentials"}, "values": {"r²SCAN_gap_without_the_coupling_eV": 0.28, "r²SCAN_gap_with_the_coupling_eV": 0.23, "valence_top_at": "Γ", "conduction_bottom_at": "Γ", "valence_spin_splitting_meV": 0, "valence_spin_splitting_coefficient_α_eV_Å": "under 0.05", "conduction_spin_splitting_meV": 0, "conduction_spin_splitting_coefficient_α_eV_Å": "under 0.05"}, "ground_state": {"method": "r²SCAN+rVV10", "program": "dft", "energy_above_hull_meV_per_atom": 15, "magnetic_order": "none"}, "notes_on_the_results": {"notes": ["In so narrow a gap the coupling may have inverted the bands, which this calculation doesn't check.", "Without the coupling, the valence edge at Γ has three levels within 173 meV. With it, the second pair of levels there lies 54 meV lower than the first, and the third 246 meV lower. The closest fit to one threefold level has a split-off energy of 141 meV. That doesn't count as a value, since without the coupling another level lies only 217 meV beyond them, and may be among those pairs.", "Without the coupling, the conduction edge isn't a threefold level that lies clear of the other bands, so it gets no split-off energy.", "Spins at the valence edge: the band's two branches lie within 1 meV of each other. Near Γ they have no splitting that is linear in k, or one with a coefficient under 0.05 eV Å. The fit gives about 0.010, which is too small to be resolved here.", "Spins at the conduction edge: the band's two branches lie within 1 meV of each other. Near Γ they have no splitting that is linear in k, or one with a coefficient under 0.05 eV Å. The fit gives about 0.013, which is too small to be resolved here.", "The remaining notes are on the crystal's structure and ground state.", "The crystal lies 15 meV per atom above another structure of this formula, one built by analogy with a form of Sc₃As₂, in space group Pnma.", "In r²SCAN+rVV10, a gap as narrow as this crystal's is often half the real one, or less."]}, "run_times": {"this_property": ["r²SCAN single point (40 atoms, 9 k-points): 52 s on 4 vCPUs (Intel Xeon).", "r²SCAN single point (40 atoms, 32 k-points): 25 s on 16 vCPUs (Intel Xeon).", "r²SCAN single point with band energies, 2 runs (40 atoms, 32 k-points): 66 s (bands at 7 k-points) and 92 s (bands at 29 k-points) on 16 vCPUs (Intel Xeon).", "r²SCAN+SOC single point with band energies (40 atoms, 16 k-points, with a search for the band edges over many further k-points): 19 min on 16 vCPUs (Intel Xeon).", "Together these used 5.8 vCPU-hours."]}}